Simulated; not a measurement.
{"formula": "Ba3NdRu2O9", "space_group": "P6_3/mmc", "property": "vacancy", "of": {"defect": "Ru vacancy", "ends_as": "another defect, in which one Nd atom has moved into the empty site", "charge": 0}, "method": {"name": "r²SCAN supercell, relaxed in a fixed cell", "program": "our DFT code", "known_error": "In 25 pure metals the vacancy's energy was 0.3 eV from the measured one on average and up to 1.1 eV off, and five vacancies other than O's in compounds with a gap were 0.2 to 1.1 eV too low; no alloy or metallic compound was checked, and of magnetic compounds only two oxides, whose O vacancies were 0.3 and 0.9 eV too high."}, "notes": ["It is in an antiferromagnetic supercell of 120 atoms that repeats every 11.9 Å.", "The 4f electrons of Nd are held in the core, so a vacancy's electrons or holes can't change their number here. If they do in the real crystal, the vacancy takes less energy.", "In the compound the chemical potential of Ru is at most its element's, and wherever it is lower, the vacancy costs less by as much.", "Only the neutral defect was calculated, though in a crystal with a gap a charged one may cost less.", "The remaining notes are on the crystal's structure and ground state.", "Nd is calculated as trivalent, with its 4f electrons held in the core, so their moment and levels are left out. Its PAW file is pslibrary's, regenerated with an added f projector that was set by agreement with VASP.", "r²SCAN can choose the wrong magnetic order, or give one to a crystal that really has none."], "caution": "The crystal's structure or ground state is in some doubt; see the notes after the results.", "values": {"formation_energy_with_its_atom_put_in_its_element_eV": 4.45, "the_same_with_no_atom_moved_eV": 9.33, "element_as": "hcp Ru (space group P6_3/mmc)", "change_of_net_moment_without_4f_moments_muB": 2.0}, "structure": {"cell": {"a": 5.954, "c": 14.896}, "sites": [["Ba", "2b", 0, 0, 0.25], ["Ba", "4f", "1/3", "2/3", 0.1075], ["Nd", "2a", 0, 0, 0], ["Ru", "4f", "1/3", "2/3", 0.6642], ["O", "6h", 0.5106, 0.0212, 0.25], ["O", "12k", 0.1775, 0.355, 0.594]], "relaxed_in": "r²SCAN", "starting_structure": "a measured one from the Crystallography Open Database"}, "ground_state": {"method": "r²SCAN", "program": "our DFT code", "energy_above_hull_meV_per_atom": 0, "magnetic_order_without_4f_moments": "antiferromagnetic"}, "notes_on_the_results": {"notes": ["Relaxing moves the nearest atoms: 6 O by between 0.03 Å inwards and 0.96 Å outwards. That counts only the distance from the site, and the whole move is up to 1.92 Å. One Nd atom has left its own site and ends in the empty one. The distances that shorten by 0.4 Å or more, to under 3.6 Å, are 2 Nd–O from 4.67 to 2.25 Å, 1 Nd–Ru from 6.07 to 3.05 Å, 7 Ba–O from 2.98 to 2.55 Å, 4 Ba–Ru from 4.05 to 3.42 Å, 3 Nd–Ru from 4.22 to 3.29 Å, 6 Ba–O from 3.40 to 2.73 Å and 41 more, which may include new bonds. Further out, 3 Ba, 1 Nd, 1 Ru and 3 O move by 0.8 to 4.6 Å.", "The crystal's gap in r²SCAN is 0.60 eV, and the vacancy leaves 2.0 empty states in it, about 0.4 eV above the valence band. Further empty levels lie down to about 0.1 eV under the conduction band.", "Relaxed again without the vacancy, the supercell stays 0.17 eV above the undistorted crystal, so the vacancy is set against the undistorted one, with only 0.05 eV taken off for that. One Ba lies 8.9 Å away, about as far as the supercell reaches, yet its bond to one O, which is 6.3 Å from the defect, goes from 2.80 to 2.94 Å. So the distortion may be that of the defect and its copies together, and a lone one's may differ. Those distances are from the nearer of the moved atom's old and new sites. A learned potential (PET-OMat) gave DFT its first guess. It also pushed the atoms around this vacancy to look for other minima, and the lowest that it reached in that way led DFT to a higher form. Ten further starting structures for DFT had a new bond or two between the vacancy's anions, or one anion moved into the empty site. Those gave no clearly lower form. The potential also relaxed nearby atoms of other elements into the empty site. Only its lowest result was a further starting structure for DFT, with one Nd moved in from 4.2 Å away. That led to the lowest form. No run began with a new bond between the anions around the site that the Nd left, which might lower the form with the moved Nd. A form with the site still empty could persist behind a barrier, which wasn't calculated. Such a search can miss a still lower form. Also relaxed: the same site from a pushed guess, 0.77 eV higher (its largest move is Ba's 0.90 Å, its shortest new contact is Ba–O at 2.64 Å and its highest filled level lies about 0.2 eV above the valence band); the same site from its first guess, 0.79 eV higher (its largest move is Ba's 0.54 Å and its shortest new contact is Ba–O at 2.59 Å); the same site from a starting structure with bonded anions, 1.23 eV higher (its largest move is O's 0.93 Å and its shortest new contact is O–O at 1.45 Å); the same site from a starting structure with bonded anions, 1.34 eV higher; the same site from a starting structure with an anion in the empty site, 1.99 eV higher; the same site from a starting structure with an anion in the empty site, 2.35 eV higher; the same site from a starting structure with bonded anions, 3.25 eV higher; the same site from a starting structure with bonded anions, 3.37 eV higher; the same site from a starting structure with bonded anions, 3.45 eV higher. Part of that comparison is only on the relaxation's coarser k-points.", "The remaining notes are on the crystal's structure and ground state.", "Without a U, the gap in r²SCAN of a compound with moments on an open d shell can be several times too narrow.", "The ground state leaves out spin–orbit coupling, which is strong on Ru, and can change or remove the moments, and with them the order and any gap."]}, "run_times": {"this_property": ["The learned potential PET-OMat, relaxations of a supercell with a vacancy (119 atoms, 1 defect position): 1.8 min on 16 vCPUs (AMD EPYC).", "Our DFT code, r²SCAN relaxation in a fixed cell, 13 runs (119 atoms, 8 k-points, spin-polarised): from 4.6 min (9 steps) to 17 min (26 steps) on 16 vCPUs (AMD EPYC), summing to 1.8 h.", "Our DFT code, r²SCAN single point, 7 runs (spin-polarised): from 14 s (60 atoms, 16 k-points) to 4.9 min (119 atoms, 24 k-points) on 16 vCPUs (AMD EPYC), summing to 13 min.", "Our DFT code, r²SCAN relaxation in a fixed cell, 2 runs (8 k-points, spin-polarised): 7.8 min (119 atoms, 10 steps) and 15 min (120 atoms, 19 steps) on 16 vCPUs (Intel Xeon).", "Our DFT code, r²SCAN single point, 3 runs (spin-polarised): from 2.9 min (119 atoms, 8 k-points) to 25 min (119 atoms, 24 k-points) on 16 vCPUs (Intel Xeon), summing to 38 min.", "Together these used 50 vCPU-hours.", "Its runs, timed or not, include those on the perfect crystal, but not any shared ones behind its element's energy.", "Besides those, the learned potential PET-OMat, relaxations with an atom of another element moved into the empty site: 19 min on 16 vCPUs (AMD EPYC), for 64 vacancies at once."]}}